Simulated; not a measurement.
{"fragment": "MoHCp2", "formula": "MoC10H11", "abbreviations": {"Cp": "cyclopentadienyl, C5H5"}, "face": "tetragonal MoSi₂(112)", "about": "Part of a network of reactions for the thermal atomic layer deposition of MoSi2 on itself. The slab was cut from the crystal at rev-vdW-DF2's lattice (a = 3.215, c = 7.867 Å), and is 8.3 Å thick, with its lowest 57% of atoms held and Si outermost. In rev-vdW-DF2 it had the lowest surface energy of 19 endings of 9 low-index faces that aren't polar, each in its smallest cell, at chemical potentials midway between those of the film's equilibria with its two neighbouring solids. In rev-vdW-DF2's tests of this slab with Cl, CO and an adatom, a finer k-mesh than the energies' moved an energy of adsorption by up to 0.02 eV (1.8%), a wider cell (where the site was the same) by 0.03 eV (2.3%), and more held layers by 0.09 eV (7.4%), where the percentages are of those energies' mean size. Its outer atoms shift off their symmetric places, in patterns that lie within 0.02 eV a cell of one another. The film is taken to be this form of the crystal, though it may grow in another, or be amorphous.", "method": "Plane-wave PAW DFT. rev-vdW-DF2 made the structures and vibrations, from starts that learned potentials proposed, and r²SCAN+rVV10, optB88-vdW and RPBE are single points on those structures. optB88-vdW is close kin to rev-vdW-DF2, so their agreement shows little, and RPBE has no dispersion, so it binds large fragments too weakly. A star marks what is adsorbed. Each fragment is alone in its cell on a clean face, where a film that grows is crowded and rough. Energies are electronic, with no zero-point energy unless they say so. The slab is Mo32Si80, with its lowest 64 atoms held, in a cell of 1.65 nm² by 27.5 Å, with a dipole correction. Its k-mesh is 2×2 shifted for structures and 2×2 shifted for energies, which are extrapolated from a Gaussian smearing of 0.2 eV. Each energy had a search for lower electronic states. rev-vdW-DF2's also tested for a magnet, and the other methods have spin only where it found one. Free molecules and solids were relaxed in rev-vdW-DF2 too, in cells and meshes of their own, and each method has one cutoff for them and the slab. Atoms count as bonded within 1.22 times the sum of their covalent radii plus 0.1 Å, and hollows of different stacking aren't told apart. Wavenumbers are with the slab held still, so by the reduced mass the stretch of a bond to one of its atoms is too low, by up to about half where that atom is much the lighter.", "search": "The learned potential PET-MAD relaxed 112 starts, which were made by docking it at random sites. It then tried 96 changes to the lowest. Another learned potential relaxed 144 more starts. DFT relaxed 3 of the proposed structures.", "known_errors": ["Against 9 binding energies of H, O and small molecules on Ru, Rh and Ir, derived from measurements, the mean absolute error was 0.33 eV (29% of the mean size) in rev-vdW-DF2, 0.49 (43%) in r²SCAN+rVV10, 0.33 (29%) in optB88-vdW and 0.29 (25%) in RPBE. In rev-vdW-DF2, all of them were too strong. RPBE's error is mostly that of NH₃ and two alkanes, which it binds too weakly or not at all. In rev-vdW-DF2, 7 differences between them of over 0.2 eV (0.61 on average) were 25% off, and 100% had the right sign. So rev-vdW-DF2 missed our pass mark (0.2 eV and 25%, with differences under 50% off and 85% right in sign). Trends between faces are barely tested. No measured case had a halogen, a precursor or a large ligand, or was on Mo or a compound.", "In all 26 whole reactions that were checked against tabulated enthalpies (of metal halides, carbonyls and RuO₄), all four methods put the way from the gaseous precursor to the film too far uphill, by a mean 1.6 to 1.9 eV a molecule (47% to 57% of the mean size). Their spread doesn't show this error, and how it's shared among the steps is unknown.", "A random 75 early fragments were searched again, about three times as hard and from another seed. In rev-vdW-DF2 that found a state over 0.1 eV lower (3% of a mean formation energy) in 6 of them, by at most 0.8 eV. The larger ones among them had had about 50 to 65 starts on PET-MAD, where later ones have 112."], "first_starts_that_became_something_else_on_PET-MAD": {"MoH2(cyclo[CCHCHCHCH])(Cp)*": 3, "MoCp2* + H*": 2, "MoH(Cp)* + (Cp)*": 2, "MoH(cyclo[CCHCHCHCH])(Cp)* + H*": 2}, "formation_energy_eV": {"reaction": "Mo(solid) + 10 CH4(g) → MoHCp2* + 14.5 H2(g)", "rev-vdW-DF2": 10.06, "r²SCAN+rVV10": 11.29, "optB88-vdW": 10.02, "RPBE": 13.03, "range": "3.01 eV, 27% of their mean size (1.27 eV without RPBE)", "signs": "agree"}, "in_rev-vdW-DF2": {"bonded": "Mo to 2 Mo and 5 Si; C to 1 Si (×2); H to 1 Si", "bonds_to_the_slab_Å": {"Mo1–Si(s)": [2.47, 2.55, 2.56, 2.57, 2.65], "Mo1–Mo(s)": [3.2, 3.22], "C10–Si(s)": [2.0], "C20–Si(s)": [2.05], "H22–Si(s)": [1.72]}, "own_bonds_Å": {"Mo1–C2": 2.5, "Mo1–C4": 2.52, "C2–C4": 1.42, "C4–C6": 1.45, "C6–C8": 1.37, "C2–C10": 1.49, "C8–C10": 1.46, "C12–C14": 1.38, "C14–C16": 1.43, "Mo1–C18": 2.5, "C16–C18": 1.41, "C12–C20": 1.45, "C18–C20": 1.49, "Mo1–H22": 1.8}, "bader_charge_e": -1.2, "bader_charges_e": {"Mo1": 0.51, "C2": -0.18, "C4": -0.12, "C6": -0.04, "C8": -0.04, "C10": -0.49, "C12": -0.04, "C14": -0.04, "C16": -0.06, "C18": -0.18, "C20": -0.45}, "work_function_eV": {"clean": 4.59, "with_it": 4.22}, "d_band_centre_of_the_bonded_atoms_when_clean_eV": -0.28, "largest_move_of_a_slab_atom_Å": 0.32, "poses_and_their_eV_above_it_on_the_structures_mesh": [["Mo to 2 Mo and 5 Si; C to 1 Si (×2); H to 1 Si", 0.0], ["Mo to 1 Si", 0.31], ["Mo to 2 Mo and 5 Si; C to 1 Si (×3); H to 1 Mo", 0.72]], "structure_Å": "Mo1 0.00 0.00 0.83; C2 -0.35 1.81 2.53; H3 0.68 1.98 2.84; C4 -1.20 0.74 2.92; H5 -0.91 -0.10 3.54; C6 -2.57 1.20 2.79; H7 -3.44 0.58 3.00; C8 -2.58 2.49 2.35; H9 -3.47 3.08 2.12; C10 -1.22 2.92 2.07; H11 -0.90 3.96 2.24; C12 2.82 -2.62 2.22; H13 3.63 -3.28 1.91; C14 1.56 -3.03 2.62; H15 1.22 -4.06 2.70; C16 0.77 -1.88 2.92; H17 -0.23 -1.93 3.35; C18 1.53 -0.72 2.68; H19 1.43 0.22 3.20; C20 2.84 -1.18 2.15; H21 3.76 -0.61 2.34; H22 -1.22 -1.22 1.35; Si(s) 0.03 0.05 -1.72; Mo(s) 0.80 -2.38 -1.16; Mo(s) -2.40 0.83 -1.15; Si(s) -1.55 -1.55 -0.31; Si(s) 1.64 1.66 -0.42; Si(s) 2.36 -0.76 0.20; Si(s) -0.78 2.36 0.20"}, "run_times": ["a search for a fragment's poses with the learned potential PET-MAD (134 atoms): 1,555 s on 16 vCPUs (AMD EPYC).", "relaxations with a learned potential, and not DFT (134 atoms): 33 s on one shared H100.", "rev-vdW-DF2 relaxation of a slab, 4 runs (112 to 134 atoms): 64 to 1,230 s each on 16 vCPUs (AMD EPYC, Intel Xeon).", "rev-vdW-DF2 single point on a slab, with a search for lower electronic states, 3 runs (112 to 134 atoms): 41 to 309 s each on 16 vCPUs (AMD EPYC).", "r²SCAN+rVV10 single point on a slab, with a search for lower electronic states, 2 runs (112 to 134 atoms): 120 to 211 s each on 16 vCPUs (AMD EPYC, Intel Xeon).", "optB88-vdW single point on a slab, with a search for lower electronic states, 2 runs (112 to 134 atoms): 37 to 40 s each on 16 vCPUs (AMD EPYC).", "RPBE single point on a slab, with a search for lower electronic states, 2 runs (112 to 134 atoms): 27 to 36 s each on 16 vCPUs (AMD EPYC).", "rev-vdW-DF2 force constants of an adsorbate by finite differences in the DFT code, 4 runs (134 atoms): 809 to 1,478 s each on 16 vCPUs (AMD EPYC, Intel Xeon)."]}